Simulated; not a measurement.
{"material": "amorphous As₂₁Si₁₀Se₄₂.₈Te₂₆.₂", "family": "chalcogenide glasses", "design": {"Ge": 0, "As": 21, "Sb": 0, "Si": 10, "Ga": 0, "chalcogens": {"Se": 62, "Te": 38}}, "nominal_atomic_percent": {"As": 21, "Si": 10, "Se": 42.78, "Te": 26.22}, "method": "A learned potential (a NEP fitted to r²SCAN-D3) cooled 16 melts of about 400 atoms from 1400 K at 0.5 K/ps in LAMMPS. The melts were cooled under 0.1 GPa, which was then released. The densities and neighbours are the potential's, at 300 K, over the 16 that stayed amorphous. The mean coordination counts an atom's neighbours, which lie within 1.18 times the sum of the covalent radii. The neighbours are counted in the same way. The rest are means over small cells, which the potential quenched faster. r²SCAN-D3 in the DFT code relaxed the atoms without spin, in a cell whose volume the potential had set, and HSE06 was run on the result. A gap lies between a cell's highest filled and lowest empty levels at Γ. The gap without tail states leaves about four orbitals per hundred atoms out of each band. The formation energy is from the elements' crystals, with no correction. The quench is many orders of magnitude faster than any real melt's, and the glass has no hydrogen or pores, so a deposited film may be denser or lighter. This composition may crystallise or unmix when it is really melted. In tests r²SCAN-D3 lowered the potential's resting cells by 20 to 75 meV/atom, so the potential's structures are approximate.", "check_against_measurements": {"summary": "This method's density was compared with 44 bulk chalcogenide glasses. It was 5% low on average and 12% low at worst, and a change between any two was off by 4.4% (root mean square). Between like glasses of one series it did no better than keeping the volume of an atom constant. The error follows the composition, for a reason that is unchecked. Ge–As–Se glasses with at most 25% Ge and at least 60% Se were 6 to 10% too light and GeS₂ 12%, while selenides with 33 to 40% Ge were within 2%, glasses with Ga within about 3%, and tellurides 0 to 5% too light. The number density is the same quantity over the known mean mass, so it has the same errors. No deposited film was compared, and nor was any gap, formation energy or coordination number.", "properties": {"density": {"bar": "met", "least_change_taken_as_resolved": "13%"}, "number density": {"bar": "met", "least_change_taken_as_resolved": "13%"}}}, "density_g_per_cm3": {"mean": 4.359, "standard_error": 0.01}, "atoms_per_nm3": {"mean": 30.597, "standard_error": 0.072}, "mean_coordination": {"mean": 2.446, "standard_error": 0.002}, "formation_energy_ev_per_atom": {"mean": -0.083, "standard_error": 0.004}, "r2scan_gap_ev": {"mean": 0.92, "standard_error": 0.028}, "r2scan_gap_without_tail_states_ev": {"mean": 1.459, "standard_error": 0.031}, "hse06_gap_ev": {"mean": 1.329, "standard_error": 0.035}, "hse06_gap_without_tail_states_ev": {"mean": 1.926, "standard_error": 0.04}, "each_glass_density_g_per_cm3": [4.367, 4.31, 4.376, 4.313, 4.422, 4.366, 4.292, 4.332, 4.327, 4.397, 4.351, 4.403, 4.309, 4.362, 4.412, 4.4], "neighbours": {"As": {"As": {"number": 0.292, "distance_angstrom": 2.531}, "Si": {"number": 0.007, "distance_angstrom": 2.403}, "Se": {"number": 1.894, "distance_angstrom": 2.437}, "Te": {"number": 0.817, "distance_angstrom": 2.671}}, "Si": {"As": {"number": 0.016, "distance_angstrom": 2.403}, "Si": {"number": 0.006, "distance_angstrom": 2.374}, "Se": {"number": 3.856, "distance_angstrom": 2.293}, "Te": {"number": 0.122, "distance_angstrom": 2.536}}, "Se": {"As": {"number": 0.93, "distance_angstrom": 2.437}, "Si": {"number": 0.901, "distance_angstrom": 2.293}, "Se": {"number": 0.015, "distance_angstrom": 2.36}, "Te": {"number": 0.156, "distance_angstrom": 2.595}}, "Te": {"As": {"number": 0.654, "distance_angstrom": 2.671}, "Si": {"number": 0.046, "distance_angstrom": 2.536}, "Se": {"number": 0.254, "distance_angstrom": 2.595}, "Te": {"number": 1.173, "distance_angstrom": 2.825}}}, "small_cells": {"asked": 6, "relaxed": 6, "with_hse06": 6, "whose_relaxation_ended_early": 0, "with_crystalline_order": 0}, "run_times": ["a learned potential's quench at 0.5 K/ps in LAMMPS, 4 melts to a run, 4 runs (400 to 401 atoms): 5,576 to 8,254 s each on 4 vCPUs (AMD EPYC).", "a learned potential's quench of 6 small cells in LAMMPS (79 atoms): 217 s on 4 vCPUs (AMD EPYC).", "r²SCAN-D3 relaxation, 6 runs (77 to 83 atoms): 115 to 254 s each on 16 vCPUs (AMD EPYC, Intel Xeon).", "r²SCAN-D3 single point, 6 runs (77 to 83 atoms): 11 to 36 s each on 16 vCPUs (AMD EPYC).", "HSE06 single point, 6 runs (77 to 83 atoms): 24 to 56 s each on 16 vCPUs (AMD EPYC)."]}